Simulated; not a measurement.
{"material": "amorphous SiO₂/largely crystalline HfO₂ with an oxide layer of 75% Tc and 25% Be", "family": "dipole layers between amorphous silica and largely crystalline hafnia", "design": {"dopant": "Be", "codopant": "Tc", "share": 75}, "added_cations_1e14_per_cm2": {"Be": 1.81, "Tc": 5.44}, "method": "Learned potentials made this structure. NEP89 quenched the two films, and PET-MAD relaxed them, and then, with every mass set to 25 u, melted the middle of the stack at 5000 K, held it at 3200 K for 4.5 ps, cooled it to 1400 K in 9 ps and then to 100 K, and relaxed it. r²SCAN at 500 eV (PAW, Γ point, dipole correction) then relaxed it for up to 12 steps, towards 0.12 eV/Å. Atoms tagged 0 stayed where the potentials put them, and those tagged 2 moved as one body. The undoped stacks' and crystalline oxides' values were calculated beforehand in the DFT code, with the same PAW files. A threshold shift is the vacuum step of a blank, which is the same stack with a layer of HfO₂, less this stack's. In trials with Tc alone, no chain of bonds joined the silica to the hafnia in 8 of 11 cells. The shift of such a cell is that of two separate faces with the oxide between them, and not of a bonded gate stack.", "check_against_measurements": "This method missed its check: for six elements, differences between mean shifts were 0.32 V off, where 0.25 was allowed and predicting no change gives 0.44. That supports a large change's direction, and not its size. The other quantities are unchecked. No measured shift was compared for Be. No measured shift was compared for Tc.", "limits": "There is no silicon channel, gate metal or fixed charge, and the layer was put at the interface by hand. The potentials have no explicit long-range electrostatics. PET-MAD's energies favour large dipoles more than r²SCAN's do, so it probably exaggerates differences between layers. The slab's free faces can set its gap. The melt's height is fixed by an assumed volume for each oxide, which the added thickness mostly repeats.", "note": "This is one small glass. Its step scatters from glass to glass by 0.6 to 1.2 V, depending on the layer, so only the mean of many is a prediction. A state's shares are as the DFT code divides it among the atoms, and another division would give other shares.", "zero_of_the_shifts": "The blank only adds HfO₂ to HfO₂, which should shift nothing, yet its vacuum step lies 0.26 ± 0.05 V from that of the stack with no layer, for an unknown cause. So the zero of these shifts is unsure by about that much, and those from the blank were mostly more negative than the measured ones.", "r2SCAN": {"vacuum_step_hafnia_less_silica_eV": -1.709, "slab_gap_eV": 1.289, "highest_filled_state_shares": {"O": 0.91, "Si": 0.0, "Hf": 0.08, "Tc": 0.0, "Be": 0.0}, "lowest_empty_state_shares": {"O": 0.48, "Si": 0.0, "Hf": 0.02, "Tc": 0.5, "Be": 0.0}, "threshold_shift_V": 0.064, "largest_force_left_eV_per_angstrom": 0.149, "dopants": {"Be": {"effective_coordination_number": 2.71, "oxygen_bond_angstrom": 1.524, "share_of_its_oxygens_on_Si": 0.67, "share_of_its_oxygens_on_Hf": 0.17}, "Tc": {"effective_coordination_number": 3.92, "oxygen_bond_angstrom": 1.72, "share_of_its_oxygens_on_Si": 0.04, "share_of_its_oxygens_on_Hf": 0.38}}, "Si_O_Si_bridges": 46, "oxygens_on_one_Si": 4, "O_O_bonds": 0}, "structure_from_the_learned_potentials": {"cell_angstrom": [10.5, 10.5, 31.0], "elements": "O O O O O O Si Si Si O O O Si O Si Si Si Si O O O O O Si O O O Si O O Si O O O Si O O O Si O O Si O O O O O Si Si O Si O O O O O Si O O Si O Si O Si Si Si O O Si O O O O Hf Hf O Hf Hf O O Hf O O O Hf O O O O O O O Hf O Hf O O O O O Hf Hf O O O Hf Hf Hf O Hf O Hf O O O Hf O Hf O O O O O Hf O O O O O Hf O O Hf O Hf O O O Hf O O Hf Hf O O O O O O Tc O O O Tc Tc O O O O Be O O Tc O O O O O O O Tc O O Tc Be", "tags": "1100110000001101000110000111010110110110110000010000101110000101010101111222211212222121212221212122212221121111211212122121111222121111111122121111111111111111111111111111111", "positions_angstrom": [[0.705, 5.397, 12.25], [2.941, 5.886, 10.615], [2.245, 6.961, 5.867], [9.739, 0.756, 5.08], [1.271, 1.027, 11.035], [6.697, 10.216, 10.262], [4.377, 3.445, 6.648], [8.325, 4.834, 6.428], [2.793, 5.748, 6.795], [3.972, 4.904, 6.016], [1.731, 2.239, 8.718], [9.006, 8.667, 5.408], [4.884, 0.432, 13.21], [2.263, 9.014, 10.866], [6.05, 4.673, 8.656], [7.418, 0.409, 11.538], [5.438, 9.182, 6.484], [8.047, 7.608, 6.205], [8.058, 1.578, 6.851], [3.198, 2.823, 10.789], [4.451, 7.985, 10.296], [2.16, 9.079, 7.617], [0.265, 2.458, 6.657], [9.608, 6.411, 8.439], [4.755, 3.789, 8.208], [7.104, 3.944, 9.628], [9.335, 10.472, 14.494], [0.945, 9.92, 11.089], [3.973, 8.956, 5.809], [8.623, 4.302, 11.71], [6.451, 1.424, 6.728], [7.83, 1.922, 11.128], [3.381, 4.402, 12.731], [10.213, 9.863, 7.287], [10.09, 4.756, 11.119], [0.516, 3.53, 10.59], [1.187, 9.284, 5.21], [5.472, 5.928, 9.455], [4.173, 3.145, 12.059], [9.506, 5.06, 7.541], [9.73, 5.887, 9.987], [2.476, 5.626, 12.139], [5.422, 9.258, 8.127], [1.712, 4.614, 7.267], [3.032, 2.526, 6.534], [6.487, 8.022, 6.078], [5.645, 2.652, 6.016], [4.005, 6.601, 9.593], [9.346, 2.083, 5.991], [3.34, 6.514, 8.108], [2.411, 8.58, 6.081], [6.914, 4.845, 7.275], [3.366, 8.266, 16.207], [8.411, 7.38, 7.814], [0.214, 9.534, 9.68], [0.453, 9.523, 12.54], [1.683, 2.403, 10.317], [0.404, 7.352, 8.21], [8.251, 6.157, 5.491], [1.647, 2.975, 7.289], [6.047, 0.08, 5.925], [3.801, 9.324, 10.904], [5.942, 1.275, 8.261], [7.309, 3.439, 11.145], [10.173, 9.781, 5.666], [5.578, 10.488, 9.152], [8.738, 3.546, 5.507], [4.182, 0.108, 9.969], [0.667, 8.96, 8.231], [5.764, 3.509, 11.787], [2.405, 6.762, 13.248], [4.122, 1.845, 13.058], [0.456, 9.406, 20.173], [2.021, 4.506, 24.388], [9.018, 4.5, 24.394], [0.269, 0.364, 24.096], [0.274, 7.089, 25.489], [7.164, 8.118, 21.765], [5.673, 7.651, 14.782], [7.272, 5.615, 24.109], [9.069, 10.438, 20.203], [7.272, 0.366, 24.103], [5.524, 5.946, 25.92], [0.254, 3.086, 23.905], [3.77, 1.836, 25.489], [4.994, 0.767, 18.541], [2.019, 0.696, 25.906], [1.927, 4.351, 22.184], [5.518, 3.134, 25.873], [9.087, 6.961, 18.299], [2.029, 8.389, 25.852], [3.788, 8.338, 23.9], [0.266, 1.838, 25.488], [0.68, 8.279, 16.985], [3.779, 7.092, 25.488], [6.257, 4.381, 16.009], [9.025, 8.387, 25.866], [9.011, 3.837, 22.182], [2.025, 5.95, 25.912], [2.013, 3.136, 25.855], [5.525, 9.751, 24.384], [0.424, 8.096, 21.752], [9.021, 0.691, 25.914], [3.774, 0.366, 24.094], [5.529, 8.388, 25.864], [7.138, 3.084, 21.63], [1.968, 6.669, 16.6], [5.524, 4.5, 24.396], [6.704, 4.038, 20.052], [3.695, 3.084, 21.717], [8.558, 8.151, 15.942], [1.929, 0.333, 20.687], [5.516, 0.691, 25.912], [2.196, 7.069, 22.021], [1.992, 9.551, 22.27], [7.268, 1.838, 25.496], [7.639, 1.304, 20.73], [9.02, 9.75, 24.387], [9.809, 4.278, 17.508], [9.027, 5.944, 25.918], [3.778, 3.087, 23.907], [7.18, 9.385, 20.148], [3.776, 5.613, 24.104], [5.705, 0.242, 20.52], [4.842, 10.404, 14.785], [5.416, 7.05, 22.114], [2.126, 1.792, 22.093], [9.012, 3.134, 25.872], [7.266, 3.084, 23.911], [2.023, 9.755, 24.38], [3.827, 7.005, 20.107], [0.271, 5.612, 24.103], [3.813, 8.234, 21.74], [3.079, 2.03, 19.846], [0.344, 3.027, 21.844], [5.316, 1.848, 21.626], [10.419, 1.215, 21.101], [9.037, 9.194, 22.032], [2.101, 5.785, 20.357], [5.619, 9.579, 22.23], [0.268, 8.337, 23.903], [7.277, 7.091, 25.495], [5.567, 5.666, 20.543], [7.278, 8.336, 23.906], [3.707, 5.499, 16.211], [5.5, 4.336, 22.285], [8.579, 9.975, 11.979], [1.792, 5.91, 18.344], [7.371, 6.607, 20.63], [3.431, 1.445, 18.055], [2.294, 0.167, 18.339], [0.627, 3.773, 19.888], [9.012, 9.764, 18.204], [5.044, 4.767, 17.093], [4.938, 8.834, 15.694], [0.194, 6.518, 20.7], [4.248, 9.685, 12.418], [3.751, 4.507, 20.336], [0.777, 6.064, 15.227], [1.045, 6.292, 13.783], [5.867, 9.063, 17.059], [6.409, 0.61, 12.812], [0.2, 3.095, 18.267], [8.565, 2.665, 14.128], [9.779, 1.712, 18.724], [3.562, 1.538, 16.38], [7.615, 1.284, 16.306], [3.793, 9.902, 20.487], [4.517, 3.35, 17.903], [10.304, 2.024, 16.195], [9.45, 8.282, 17.354], [5.637, 5.882, 18.262], [1.811, 2.826, 17.642], [8.94, 1.499, 15.281], [9.612, 9.922, 13.034]]}, "structure_after_r2SCAN": {"cell_angstrom": [10.5, 10.5, 31.0], "elements": "O O O O O O Si Si Si O O O Si O Si Si Si Si O O O O O Si O O O Si O O Si O O O Si O O O Si O O Si O O O O O Si Si O Si O O O O O Si O O Si O Si O Si Si Si O O Si O O O O Hf Hf O Hf Hf O O Hf O O O Hf O O O O O O O Hf O Hf O O O O O Hf Hf O O O Hf Hf Hf O Hf O Hf O O O Hf O Hf O O O O O Hf O O O O O Hf O O Hf O Hf O O O Hf O O Hf Hf O O O O O O Tc O O O Tc Tc O O O O Be O O Tc O O O O O O O Tc O O Tc Be", "tags": "1100110000001101000110000111010110110110110000010000101110000101010101111222211212222121212221212122212221121111211212122121111222121111111122121111111111111111111111111111111", "positions_angstrom": [[0.667, 5.457, 12.194], [2.932, 5.894, 10.601], [2.245, 6.961, 5.867], [9.739, 0.756, 5.08], [1.28, 1.054, 11.032], [6.7, 10.188, 10.259], [4.377, 3.445, 6.648], [8.325, 4.834, 6.428], [2.793, 5.748, 6.795], [3.972, 4.904, 6.016], [1.731, 2.239, 8.718], [9.006, 8.667, 5.408], [4.811, 0.482, 13.184], [2.245, 9.028, 10.856], [6.05, 4.673, 8.656], [7.376, 0.414, 11.534], [5.438, 9.182, 6.484], [8.047, 7.608, 6.205], [8.058, 1.578, 6.851], [3.169, 2.891, 10.777], [4.44, 7.986, 10.314], [2.16, 9.079, 7.617], [0.265, 2.458, 6.657], [9.608, 6.411, 8.439], [4.755, 3.789, 8.208], [7.1, 3.944, 9.627], [9.398, 11.022, 14.338], [0.94, 9.95, 11.082], [3.973, 8.956, 5.809], [8.611, 4.313, 11.688], [6.451, 1.424, 6.728], [7.731, 1.936, 11.124], [3.335, 4.463, 12.743], [10.213, 9.863, 7.287], [10.066, 4.77, 11.093], [0.492, 3.54, 10.585], [1.187, 9.284, 5.21], [5.471, 5.932, 9.453], [4.138, 3.225, 12.042], [9.506, 5.06, 7.541], [9.701, 5.903, 9.981], [2.439, 5.679, 12.123], [5.422, 9.258, 8.127], [1.712, 4.614, 7.267], [3.032, 2.526, 6.534], [6.487, 8.022, 6.078], [5.645, 2.652, 6.016], [4.005, 6.605, 9.589], [9.346, 2.083, 5.991], [3.34, 6.514, 8.108], [2.411, 8.58, 6.081], [6.914, 4.845, 7.275], [2.82, 8.75, 16.16], [8.411, 7.38, 7.814], [0.209, 9.55, 9.679], [0.457, 9.606, 12.559], [1.672, 2.431, 10.307], [0.404, 7.352, 8.21], [8.251, 6.157, 5.491], [1.647, 2.975, 7.289], [6.047, 0.08, 5.925], [3.784, 9.326, 10.912], [5.942, 1.275, 8.261], [7.272, 3.47, 11.156], [10.173, 9.781, 5.666], [5.582, 10.485, 9.15], [8.738, 3.546, 5.507], [4.2, 0.112, 9.995], [0.667, 8.96, 8.231], [5.718, 3.595, 11.766], [2.327, 6.876, 13.158], [4.095, 1.907, 13.008], [-0.355, 9.863, 19.977], [1.202, 4.954, 24.151], [8.199, 4.948, 24.157], [-0.55, 0.812, 23.86], [-0.545, 7.537, 25.252], [6.337, 8.57, 21.539], [5.127, 7.774, 14.975], [6.453, 6.063, 23.872], [8.246, 10.864, 20.049], [6.453, 0.814, 23.866], [4.704, 6.394, 25.684], [-0.566, 3.534, 23.668], [2.951, 2.284, 25.252], [4.156, 1.16, 18.274], [1.2, 1.144, 25.669], [1.115, 4.812, 21.951], [4.699, 3.582, 25.637], [8.183, 7.522, 17.961], [1.21, 8.837, 25.616], [2.969, 8.786, 23.664], [-0.554, 2.286, 25.251], [-0.083, 8.752, 16.786], [2.96, 7.54, 25.252], [5.53, 4.762, 15.814], [8.206, 8.835, 25.629], [8.198, 4.286, 21.945], [1.206, 6.398, 25.675], [1.194, 3.584, 25.618], [4.705, 10.199, 24.148], [-0.376, 8.538, 21.525], [8.202, 1.139, 25.677], [2.955, 0.814, 23.858], [4.71, 8.836, 25.627], [6.325, 3.53, 21.4], [1.312, 7.222, 16.402], [4.705, 4.948, 24.16], [5.895, 4.482, 19.825], [2.881, 3.538, 21.482], [7.842, 8.884, 15.65], [1.116, 0.794, 20.453], [4.697, 1.139, 25.675], [1.393, 7.523, 21.777], [1.187, 10.01, 22.033], [6.449, 2.286, 25.259], [6.826, 1.754, 20.509], [8.201, 10.198, 24.15], [9.189, 5.057, 17.222], [8.208, 6.392, 25.681], [2.959, 3.535, 23.671], [6.365, 9.838, 19.922], [2.957, 6.061, 23.867], [4.882, 0.7, 20.282], [4.66, 10.594, 14.809], [4.602, 7.506, 21.888], [1.286, 2.256, 21.854], [8.193, 3.582, 25.635], [6.447, 3.532, 23.674], [1.203, 10.203, 24.144], [3.041, 7.47, 19.866], [-0.548, 6.06, 23.866], [3.001, 8.688, 21.498], [2.296, 2.468, 19.613], [-0.467, 3.509, 21.587], [4.499, 2.3, 21.383], [9.621, 1.748, 20.694], [8.223, 9.666, 21.819], [1.301, 6.242, 20.116], [4.793, 10.041, 21.987], [-0.551, 8.785, 23.666], [6.458, 7.539, 25.259], [4.766, 6.116, 20.318], [6.459, 8.784, 23.669], [3.0, 5.943, 15.987], [4.685, 4.787, 22.048], [8.588, 10.059, 12.0], [1.066, 6.375, 18.09], [6.569, 7.055, 20.421], [2.594, 1.848, 17.824], [1.421, 0.618, 18.119], [-0.137, 4.338, 19.661], [8.328, 10.316, 18.023], [4.298, 5.166, 16.867], [4.499, 9.081, 15.782], [-0.607, 6.989, 20.437], [4.166, 9.707, 12.447], [2.945, 4.957, 20.103], [0.312, 6.591, 14.915], [0.881, 6.544, 13.544], [5.338, 9.258, 17.209], [6.35, 0.557, 12.812], [-0.566, 3.775, 17.985], [7.817, 2.861, 13.779], [8.847, 2.526, 18.347], [2.727, 1.922, 16.15], [7.24, 1.358, 15.98], [2.978, 10.347, 20.235], [3.716, 3.759, 17.651], [9.589, 2.854, 15.889], [8.682, 8.854, 17.103], [4.86, 6.287, 18.047], [1.045, 3.319, 17.456], [8.486, 1.893, 14.983], [9.65, 10.157, 13.022]]}, "run_times": ["melt and quench of 2 cells with the learned potential PET-MAD, 64 runs (175 atoms): 2,237 to 7,540 s each on 4 vCPUs (AMD EPYC, Intel Xeon).", "r²SCAN relaxation, 126 runs (175 atoms): 213 to 1,659 s each on 16 vCPUs (AMD EPYC, Intel Xeon).", "HSE06 single point, 3 runs (175 atoms): 982 to 1,616 s each on 16 vCPUs (AMD EPYC, Intel Xeon)."]}